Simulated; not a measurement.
{"formula": "Fe3NiAl4", "space_group": "P2/m", "property": "plasma frequency and Fermi velocity", "method": {"name": "r²SCAN", "program": "Our DFT code and BoltzTraP2 26.3.1", "known_error": "In our tests on 28 metals, its plasma frequencies missed the measured ones by 13% in the median and were mostly too high, most of all in the magnets Fe and FeSn, at 1.7 and 2.6 times the measured."}, "notes": ["BoltzTraP2 interpolated the bands from 2130 irreducible k-points. The sums over the Fermi surface are at 300 K, without spin–orbit coupling. The plasma frequency is Drude's, unscreened. All electrons are taken to have one mean free path λ, which isn't calculated. Correlations that make electrons heavier are left out.", "These are the figures of the magnetic order that is given, and can change much with that order.", "The remaining notes are on the crystal's structure and ground state.", "r²SCAN puts the magnetic metals Cr, Fe and Co too low in energy beside many of their compounds, so one that has been made can seem unstable, most of all where that element is among its competing phases.", "r²SCAN can give a metal moments that are too large, or that the real one lacks, and can choose the wrong order."], "caution": "The crystal's structure or ground state is in some doubt; see the notes after the results.", "values": {"plasma_frequency_eV": 2.32, "rms_fermi_velocity_1e5_m_per_s": 2.54, "resistivity_times_mean_free_path_1e-16_ohm_m2": 25.4, "lowest_plasma_frequency_eV": 2.15, "highest_plasma_frequency_eV": 2.62, "resistivity_times_mean_free_path_along_best_axis_1e-16_ohm_m2": 20.7, "resistivity_times_mean_free_path_along_worst_axis_1e-16_ohm_m2": 29.2}, "structure": {"cell": {"a": 4.071, "b": 2.973, "c": 8.141, "beta": 93.99}, "sites": [["Fe", "1a", 0, 0, 0], ["Fe", "2m", 0.4638, 0, 0.2447], ["Ni", "1c", 0, 0, 0.5], ["Al", "1e", 0.5, 0.5, 0], ["Al", "1h", 0.5, 0.5, 0.5], ["Al", "2n", 0.0289, 0.5, 0.7433]], "relaxed_in": "r²SCAN", "starting_structure": "a guess, made by putting other elements into a known structure and scaling its cell"}, "ground_state": {"method": "r²SCAN", "program": "our DFT code", "energy_above_hull_meV_per_atom": 37, "magnetic_order": "antiferromagnetic"}, "repeats": [{"of": "a sum over the Fermi surface", "report": ["Fermi surface at 300 K, on the structure that our DFT code relaxed, by BoltzTraP2 on VASP's bands in r²SCAN without spin–orbit coupling.", "The plasma frequency is 2.62 eV at 13° from a, 2.15 along b and 2.14 at 13° from the normal to the ab plane, with a root mean square of 2.32. The root-mean-square velocity is 2.54 × 10⁵ m/s. On its own k-mesh and at 300 K, this sum has 0.39 states per eV and atom at the Fermi level.", "With one mean free path for all electrons, the resistivity times that path is 20.7 × 10⁻¹⁶ Ω m² at 14° from a, 28.0 at 14° from the normal to the ab plane and 29.2 along b, with a harmonic mean of 25.4.", "Each run chooses its own uniform k-mesh, which here has 8,192 points, so part of any difference from another run may be the mesh's."], "run_times": {"this_calculation": ["BoltzTraP2, band interpolation and Boltzmann transport, 4 runs (16 atoms, 14 bands): from 4 s (113 irreducible k-points) to 24 s (2,130 irreducible k-points) on 4 vCPUs, summing to 43 s."]}}], "notes_on_the_results": {"notes": ["The plasma frequency is 2.62 eV at 13° from a, 2.16 along b and 2.15 at 13° from the normal to the ab plane, with a root mean square of 2.32. On their own k-mesh, these sums have 0.39 states per eV and atom at the Fermi level.", "The resistivity times λ is 20.7 × 10⁻¹⁶ Ω m² at 14° from a, 28.0 at 14° from the normal to the ab plane and 29.2 along b, with a harmonic mean of 25.4.", "The remaining notes are on the crystal's structure and ground state.", "The crystal's relaxation began in space group Pmmm with 8 atoms in the primitive cell, and didn't keep that symmetry.", "Another structure of this formula, one from Alexandria in space group P4/mmm, lies 10 meV per atom below the crystal."]}, "run_times": {"this_property": ["Our DFT code, r²SCAN single point with band energies, 12 runs (16 atoms, 432 k-points, spin-polarised): from 19 s (bands at 113 k-points) to 99 s (bands at 320 k-points) on 16 vCPUs, summing to 8.4 min.", "BoltzTraP2, band interpolation and Boltzmann transport, 4 runs (16 atoms, 14 bands): from 4 s (113 irreducible k-points) to 34 s (2,130 irreducible k-points) on 4 vCPUs (AMD EPYC), summing to 49 s.", "Together these used 2.3 vCPU-hours."]}}